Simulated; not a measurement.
{"formula": "Ba6AsSe2Br3", "space_group": "C2/m", "property": "electric field gradients and quadrupole couplings", "method": {"name": "r²SCAN+rVV10", "program": "dft", "known_error": "In our tests on 74 crystals, 83 quadrupole couplings of various elements lay typically 10% from the measured ones, and within 25% four times in five, though small ones can be far off."}, "notes": ["The gradients are for atoms at rest. Vzz is the tensor's principal value of largest size. A coupling is the size of eQVzz/h, for the isotope's tabulated quadrupole moment Q (Stone, IAEA, INDC(NDS)-0833, 2021). A site's number counts its element's sites in the structure's order."], "caution": "Some of these results are doubtful; see the notes after them.", "structure": {"cell": {"a": 8.114, "b": 14.046, "c": 8.074, "beta": 109.59}, "sites": [["Ba", "4i", 0.2521, 0, 0.7688], ["Ba", "8j", 0.2413, 0.1645, 0.2305], ["As", "2a", 0, 0, 0], ["Se", "4g", 0, 0.3334, 0], ["Br", "2d", 0, 0.5, 0.5], ["Br", "4h", 0, 0.1674, 0.5]], "relaxed_in": "r²SCAN+rVV10", "starting_structure": "a calculated one from the Alexandria database"}, "values": {"sites": {"Ba1": {"Vzz_1e21_V_per_m2": -3.28, "asymmetry": 0.58, "isotope": "137Ba", "quadrupole_coupling_size_MHz": 18.7, "highest_NQR_line_MHz": 9.86}, "Ba2": {"Vzz_1e21_V_per_m2": -3.39, "asymmetry": 0.57, "isotope": "137Ba", "quadrupole_coupling_size_MHz": 19.3, "highest_NQR_line_MHz": 10.2}, "As": {"Vzz_1e21_V_per_m2": 2.07, "asymmetry": 0.06, "isotope": "75As", "quadrupole_coupling_size_MHz": 15.6, "highest_NQR_line_MHz": 7.78}, "Se": {"Vzz_1e21_V_per_m2": 2.2, "asymmetry": 0.01}, "Br1": {"Vzz_1e21_V_per_m2": -1.86, "asymmetry": 0.31, "Vzz_axis": "at 47° to its shortest bond (to Ba)", "isotope": "79Br", "quadrupole_coupling_size_MHz": 13.9, "highest_NQR_line_MHz": 7.04}, "Br2": {"Vzz_1e21_V_per_m2": -1.77, "asymmetry": 0.22, "Vzz_axis": "at 48° to its shortest bond (to Ba)", "isotope": "79Br", "quadrupole_coupling_size_MHz": 13.2, "highest_NQR_line_MHz": 6.66}}}, "ground_state": {"method": "r²SCAN+rVV10", "program": "dft", "energy_above_hull_meV_per_atom": 0, "magnetic_order": "none"}, "notes_on_the_results": {"notes": ["By Löwdin's projections, Br1's p orbital along the axis of Vzz holds 1.79 electrons, and the two across it 1.79 each on average; Br2's p orbital along the axis of Vzz holds 1.79 electrons, and the two across it 1.79 each on average. These counts move charge from anions to cations, so they compare only between sites with like neighbours, and to about 0.03 electron. In our tests an imbalance of under 0.2 electron followed the gradient poorly.", "At Ba1, Ba2, As and Se, a coarser mesh of k-points may change the gradient by up to a quarter, or by 0.04 × 10²¹ V/m² where it is small."]}, "run_times": {"this_property": ["r²SCAN+rVV10 single point with electric field gradients, 2 runs (12 atoms): 10 s (6×6×6 k-mesh) and 18 s (8×8×8 k-mesh) on 16 vCPUs (AMD EPYC).", "r²SCAN+rVV10 single point (12 atoms, 6×6×6 k-mesh): 29 s on 16 vCPUs (Intel Xeon).", "Together these used 15 vCPU-minutes."]}}